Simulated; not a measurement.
{"series": "Capture at the (0/-1) level of Ca_Al in α-Al₂O₃, alone and with a neighbouring defect", "what_changes": "the neighbour", "about": "These values are gathered from the members' own records, and the series may have further members that aren't given here. A pair of members is compared in the methods that have both. The methods disagree on it if two put it in opposite orders, each by more than any stated margin, and it's otherwise too close to tell if one is within that margin. Signs are counted likewise. A percentage is null where the mean size is within the margin. Agreement between methods doesn't show that they're right.", "quantities": [{"quantity": "the level above the valence band, in eV", "methods_and_checks": ["DFT, in supercells of 120 to 224 sites, with the screened hybrid HSE06, r²SCAN with 1/ε∞ of exact exchange (DD-r²SCAN), the middle-range hybrid HISS and plain r²SCAN. Each has its own band edges and its own curves, along the line between the two charges' minima. A small v is a vacancy. HSE06's levels passed their lab check, missing 55 measured ones, mostly in Si, Ge and GaN, by 0.13 eV on average (10% of the gap), while HISS's and r²SCAN's failed it. HSE06's differences within a host missed by 0.14 eV, nearly their own mean size, its only three in oxides were about 0.4 eV too shallow, and no gate oxide or silicon nitride was checked."], "members": [{"member": "Ca_Al", "HSE06": 0.99, "DD-r²SCAN": 1.93, "HISS": 1.4, "r²SCAN": 0.42}, {"member": "Ca_Al–v_O", "HSE06": 4.95, "DD-r²SCAN": 6.18, "HISS": 5.7, "r²SCAN": 4.25}, {"member": "C_Al–Ca_Al", "HSE06": 5.26, "DD-r²SCAN": 6.22, "HISS": 5.86, "r²SCAN": 4.32}, {"member": "Ca_Al–Mg_Al", "note": "Its own record has further notes.", "HSE06": 1.27, "DD-r²SCAN": 2.21, "HISS": 1.95, "r²SCAN": 0.15}, {"member": "Ca_Al–Ca_Al", "note": "Its own record has further notes.", "HSE06": 1.49, "DD-r²SCAN": 2.44, "HISS": 2.17}, {"member": "Ca_Al–Zn_Al", "note": "Its own record has further notes.", "DD-r²SCAN": 2.24, "HISS": 1.99, "r²SCAN": 0.09}, {"member": "Ca_Al–Ga_Al", "note": "Its own record has further notes.", "HSE06": 1.06, "DD-r²SCAN": 2.03, "HISS": 1.5, "r²SCAN": 0.48}, {"member": "Ca_Al–Ge_Al", "note": "-1 is never the stable charge.", "HSE06": 6.51, "DD-r²SCAN": 7.72, "HISS": 7.31, "r²SCAN": 5.66}, {"member": "Ca_Al–Y_Al", "HSE06": 1.18, "DD-r²SCAN": 2.17, "HISS": 1.61, "r²SCAN": 0.62}, {"member": "Ca_Al–Zr_Al", "HSE06": 6.56, "DD-r²SCAN": 7.54, "HISS": 7.15, "r²SCAN": 5.79}, {"member": "Ca_Al–La_Al", "HSE06": 1.53, "DD-r²SCAN": 2.46, "HISS": 1.92, "r²SCAN": 0.98}, {"member": "Ca_Al–Hf_Al", "HSE06": 7.14, "DD-r²SCAN": 8.15, "HISS": 7.79, "r²SCAN": 6.32}]}, {"quantity": "the mean of the two charges' relaxation energies, in eV", "methods_and_checks": ["DFT, in supercells of 120 to 224 sites, with the screened hybrid HSE06, r²SCAN with 1/ε∞ of exact exchange (DD-r²SCAN), the middle-range hybrid HISS and plain r²SCAN. Each has its own band edges and its own curves, along the line between the two charges' minima. A small v is a vacancy. These missed their lab check: 20 in HSE06, mostly in GaN, were too large by 0.17 eV on average (53% of their mean), as an offset and not a factor, though changes within a host were good to 28%."], "members": [{"member": "Ca_Al", "note": "HSE06's and r²SCAN's rest on an extended curve.", "HSE06": 1.4, "DD-r²SCAN": 1.66, "HISS": 1.65}, {"member": "Ca_Al–v_O", "HSE06": 1.54, "DD-r²SCAN": 1.6, "r²SCAN": 1.51}, {"member": "C_Al–Ca_Al", "HSE06": 1.99, "DD-r²SCAN": 2.18, "HISS": 2.13, "r²SCAN": 1.95}, {"member": "Ca_Al–Mg_Al", "note": "Its own record has further notes. In r²SCAN the relaxation energy of Ca_Al–Mg_Al(0) is from a calculated point that the curves leave out, where the carrier has partly spread.", "HSE06": 3.46, "DD-r²SCAN": 3.97, "HISS": 4.12}, {"member": "Ca_Al–Ca_Al", "note": "Its own record has further notes. HSE06's and r²SCAN's rest on an extended curve.", "HSE06": 3.64, "DD-r²SCAN": 4.08, "HISS": 4.22}, {"member": "Ca_Al–Zn_Al", "note": "Its own record has further notes.", "HSE06": 3.44, "DD-r²SCAN": 3.96, "HISS": 4.1}, {"member": "Ca_Al–Ga_Al", "note": "Its own record has further notes. HSE06's and r²SCAN's rest on an extended curve.", "HSE06": 1.39, "HISS": 1.61, "r²SCAN": 0.87}, {"member": "Ca_Al–Ge_Al", "note": "-1 is never the stable charge. HSE06's and r²SCAN's rest on an extended curve.", "HSE06": 2.02, "DD-r²SCAN": 2.25, "HISS": 2.24, "r²SCAN": 1.95}, {"member": "Ca_Al–Y_Al", "HSE06": 1.29, "DD-r²SCAN": 1.57, "HISS": 1.55, "r²SCAN": 0.85}, {"member": "Ca_Al–Zr_Al", "HSE06": 1.19, "DD-r²SCAN": 1.26, "HISS": 1.25, "r²SCAN": 1.18}, {"member": "Ca_Al–La_Al", "HSE06": 1.28, "DD-r²SCAN": 1.54, "HISS": 1.54, "r²SCAN": 0.86}, {"member": "Ca_Al–Hf_Al", "HSE06": 1.2, "DD-r²SCAN": 1.27, "HISS": 1.26, "r²SCAN": 1.19}]}, {"quantity": "the classical barrier to capturing an electron, in eV, where the level is in the gap and the curves give one under 2.5", "methods_and_checks": ["DFT, in supercells of 120 to 224 sites, with the screened hybrid HSE06, r²SCAN with 1/ε∞ of exact exchange (DD-r²SCAN), the middle-range hybrid HISS and plain r²SCAN. Each has its own band edges and its own curves, along the line between the two charges' minima. A small v is a vacancy. These missed their lab check: half of 16 in HSE06 were 0.12 to 2.3 eV where the measured activation energy is under 0.09, so a high one doesn't show that the real capture is slow."], "members": [{"member": "Ca_Al", "note": "HSE06's is over 2.5."}, {"member": "Ca_Al–v_O"}, {"member": "C_Al–Ca_Al"}, {"member": "Ca_Al–Mg_Al", "note": "Its own record has further notes. HSE06's is 0.2 to 0.3, by where the extension begins. DD-r²SCAN's and HISS's rest on an extended curve."}, {"member": "Ca_Al–Ca_Al", "note": "Its own record has further notes. HSE06's and HISS's rest on an extended curve."}, {"member": "Ca_Al–Zn_Al", "note": "Its own record has further notes. HSE06's is 0.2 to 0.4, by where the extension begins."}, {"member": "Ca_Al–Ga_Al", "note": "Its own record has further notes. HSE06's is over 2.5."}, {"member": "Ca_Al–Ge_Al", "note": "-1 is never the stable charge. HSE06's, DD-r²SCAN's and r²SCAN's rest on an extended curve.", "HSE06": 0.02, "DD-r²SCAN": 0.01, "HISS": 0.0, "r²SCAN": 0.03}, {"member": "Ca_Al–Y_Al", "note": "HSE06's is over 2.5."}, {"member": "Ca_Al–Zr_Al", "note": "HSE06's, DD-r²SCAN's and r²SCAN's rest on an extended curve.", "HSE06": 0.03, "r²SCAN": 0.01}, {"member": "Ca_Al–La_Al", "note": "HSE06's is over 2.5."}, {"member": "Ca_Al–Hf_Al", "HSE06": 0.01, "HISS": 0.03, "r²SCAN": 0.03}]}, {"quantity": "the classical barrier to capturing a hole, in eV, where the level is in the gap and the curves give one under 2.5", "methods_and_checks": ["DFT, in supercells of 120 to 224 sites, with the screened hybrid HSE06, r²SCAN with 1/ε∞ of exact exchange (DD-r²SCAN), the middle-range hybrid HISS and plain r²SCAN. Each has its own band edges and its own curves, along the line between the two charges' minima. A small v is a vacancy. These missed their lab check: half of 16 in HSE06 were 0.12 to 2.3 eV where the measured activation energy is under 0.09, so a high one doesn't show that the real capture is slow."], "members": [{"member": "Ca_Al", "note": "HSE06's, DD-r²SCAN's, HISS's and r²SCAN's rest on an extended curve.", "HSE06": 0.0, "DD-r²SCAN": 0.08, "HISS": 0.0, "r²SCAN": 0.01}, {"member": "Ca_Al–v_O"}, {"member": "C_Al–Ca_Al"}, {"member": "Ca_Al–Mg_Al", "note": "Its own record has further notes.", "DD-r²SCAN": 0.09}, {"member": "Ca_Al–Ca_Al", "note": "Its own record has further notes. HSE06's rests on an extended curve.", "DD-r²SCAN": 0.07}, {"member": "Ca_Al–Zn_Al", "note": "Its own record has further notes.", "DD-r²SCAN": 0.06}, {"member": "Ca_Al–Ga_Al", "note": "Its own record has further notes. HSE06's, DD-r²SCAN's, HISS's and r²SCAN's rest on an extended curve.", "HSE06": 0.0, "DD-r²SCAN": 0.05, "HISS": 0.0, "r²SCAN": 0.01}, {"member": "Ca_Al–Ge_Al", "note": "-1 is never the stable charge. HSE06's is over 2.5."}, {"member": "Ca_Al–Y_Al", "note": "HSE06's, DD-r²SCAN's and HISS's rest on an extended curve.", "HSE06": 0.01, "HISS": 0.01, "r²SCAN": 0.0}, {"member": "Ca_Al–Zr_Al", "note": "HSE06's is over 2.5."}, {"member": "Ca_Al–La_Al", "note": "r²SCAN's rests on an extended curve.", "r²SCAN": 0.03}, {"member": "Ca_Al–Hf_Al", "note": "HSE06's is over 2.5."}]}]}